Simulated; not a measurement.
{"formula": "MnS2", "space_group": "Pa-3", "property": "altermagnetism and spin splitting", "method": {"name": "r²SCAN", "program": "dft", "known_error": "Its classing of a given order agreed with a second analysis for all 137 antiferromagnets in our tests, so it is as sure as the calculated order and structure."}, "notes": ["These values belong to the calculated collinear order, which may well not be the real one, and another order would have others.", "The remaining notes are on the crystal's structure and ground state.", "A real form can lie above another if it is made at high pressure or temperature. DFT can also misrank two forms, as r²SCAN puts rutile above anatase, and hcp Co above bcc.", "r²SCAN can choose the wrong magnetic order, or give one to a crystal that really has none."], "caution": "The crystal's structure or ground state is in some doubt; see the notes after the results.", "values": {"is_altermagnet": false, "largest_spin_moment_within_a_sphere_μB": 4.28, "best_other_order_less_best_altermagnet_meV_per_magnetic_atom": -4.3}, "measured": ["Measured: ordered moment 5 μB (for Mn, 4.2 K).", "Measured: ordered moment 5 μB (pyrite, for Mn)."], "structure": {"cell": {"a": 6.056}, "sites": [["Mn", "4a", 0, 0, 0], ["S", "8c", 0.4004, 0.4004, 0.4004]], "relaxed_in": "r²SCAN", "starting_structure": "a measured one from the Crystallography Open Database"}, "ground_state": {"method": "r²SCAN", "program": "dft", "energy_above_hull_meV_per_atom": 64, "magnetic_order": "antiferromagnetic"}, "notes_on_the_results": {"notes": ["In the calculated order, spins are opposed in 2/3 of the Mn–Mn pairs at 4.28 Å and in 1/3 at 6.06 Å. The real crystal's pattern can be another.", "It isn't an altermagnet, since a translation takes one spin's atoms to the other's, which makes the two spins' bands the same at every k-point. Of the orders that were searched, the best altermagnet lies 4.3 meV per Mn higher.", "The remaining notes are on the crystal's structure and ground state.", "The crystal lies 64 meV per atom above another structure of this formula, one built by analogy with a form of VS₂, in space group P-3m1.", "In its magnetic order, a distortion shifts atoms by up to 0.02 Å, which is averaged out in the structure that is given.", "Without a U, the gap in r²SCAN of a compound with moments on an open d shell can be several times too narrow."]}}